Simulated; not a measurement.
{"formula": "Sr2Mg3In2", "space_group": "C2/m", "property": "Bader charges", "method": {"name": "r²SCAN, with Bader's analysis of the density", "program": "our DFT code", "known_error": "In our tests on over 100 crystals, our DFT code's and VASP's mean charges of an element differed by 0.01 e in the median, and by about 0.3 e at most, in perchlorates, where our DFT code's match a calculation with all the electrons."}, "notes": ["Sites are numbered by element in the order of the structure's list, and are given only where an element's atoms differ by 0.05 e or more.", "A Bader charge is not an oxidation state: in a salt it's usually smaller, and in an alloy it also counts how the atoms share the space.", "Our own script averages the atoms' charges, and gives any maximum of the density on a bond between two like atoms of a non-metal or metalloid to those atoms.", "Electrons between the atoms, as in an electride, count as an atom's unless the density has a maximum there."], "caution": "The crystal's structure or ground state is in some doubt; see the notes after the results.", "values": {"mean_charges_e": {"Sr": 1.28, "Mg": 0.84, "In": -2.53}, "charges_of_unlike_sites_e": {"Mg1": 1.08, "Mg2": 0.72}, "mean_basin_volumes_Å3": {"Sr": 23.0, "Mg": 17.0, "In": 55.5}}, "structure": {"cell": {"a": 11.967, "b": 4.898, "c": 7.749, "beta": 113.6}, "sites": [["Sr", "4i", 0.3514, 0, 0.2268], ["Mg", "2a", 0, 0, 0], ["Mg", "4i", 0.1159, 0, 0.4309], ["In", "4i", 0.3578, 0, 0.7734]], "relaxed_in": "r²SCAN", "starting_structure": "a calculated one from the Alexandria database"}, "ground_state": {"method": "r²SCAN", "program": "our DFT code", "energy_above_hull_meV_per_atom": 49, "magnetic_order": "ferromagnetic", "kind_of_order_is_decided_in_this_method": false}, "notes_on_the_results": {"notes": ["The remaining notes are on the crystal's structure and ground state.", "The magnetic order is undecided, since no order with opposed spins was tried. DFT often gives a metal weak moments that the real one lacks, so this one's may not be real."]}, "run_times": {"this_property": ["Our DFT code, r²SCAN single point with Bader charges, 2 runs (7 atoms, 480 k-points, spin-polarised): 45 to 58 s each on 16 vCPUs (AMD EPYC)."]}}